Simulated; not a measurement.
{"step": "NH3* → NH2* + H*", "covered_by": "(Cp)*, 4 in the cell, or 2.4 a nm²", "abbreviations": {"Cp": "cyclopentadienyl, C5H5"}, "face": "Mo(321)", "about": "Part of a network of reactions for the thermal atomic layer deposition of Mo on itself. The slab was cut from the crystal at rev-vdW-DF2's lattice (a = 3.149 Å), and is 8.2 Å thick, with its lowest 45% of atoms held. It has narrow (110) terraces, between close-packed steps. In rev-vdW-DF2's tests of this slab with Cl, CO and an adatom, a finer k-mesh than the energies' moved an energy of adsorption by up to 0.02 eV (0.9%), a wider cell (where the site was the same) by 0.010 eV (0.5%), and more held layers by 0.007 eV (0.4%), where the percentages are of those energies' mean size.", "method": "Plane-wave PAW DFT in our DFT code. rev-vdW-DF2 made the structures and vibrations, from starts that learned potentials proposed, and r²SCAN+rVV10, optB88-vdW and RPBE are single points on those structures. optB88-vdW is close kin to rev-vdW-DF2, so their agreement shows little. RPBE has no dispersion, so it binds large fragments too weakly, to the slab and to each other. A star marks what is adsorbed. Energies are electronic, with no zero-point energy unless they say so. PET-MAD ran with D3 dispersion. The slab is Mo99, with its lowest 45 atoms held, in a cell of 1.67 nm² by 25 Å, with a dipole correction. Its k-mesh is 2×2 shifted for structures and 2×2 shifted for energies, which are extrapolated from a Gaussian smearing of 0.2 eV. Each energy had a search for lower electronic states. rev-vdW-DF2's also tested for a magnet, and the other methods have spin only where it found one. In a bond or a structure the slab's atoms are marked (s) and the layer's (l), and z is from the slab's highest atom under the layer alone. Atoms count as bonded within 1.22 times the sum of their covalent radii plus 0.1 Å, and hollows of different stacking aren't told apart. Wavenumbers are with the slab held still, so by the reduced mass the stretch of a bond to one of its atoms is too low, by up to about half where that atom is much the lighter. The layer is held still too, so the stretch of a heavy atom's bond to one of its light atoms can be several times too low. The layer's copies are spectators, and whatever the equation names is added to them. Every structure has that same count, which stay whole on the slab but are arranged anew, and its energy is taken against the layer alone, as its own search arranged it, which needn't be the lowest way. What is added can squeeze the spectators into the rest of a small cell, which can cost more than on a wide face at this coverage. Only a metal atom that is added, bare or in a complex, may bond to spectators, and not if one of its ligands is their like. Any other bond to one counts as another species, and so as another step. Whether such a layer would form, or last at a process's temperature, isn't tested here. Each reactant and product is at its lowest found, in a cell of its own with the whole layer.", "the_layer_alone_in_rev-vdW-DF2": {"copies_by_their_bonds": {"C to 1 Mo; C to 2 Mo (×4)": 2, "C to 1 Mo (×4); C to 2 Mo": 2}}, "search": "The learned potential PET-MAD began 18 scans and 40 guesses with the bonds half made, tried tops in 64 further arrangements of the spectators, and refined the lowest. DFT tried 3 of its lowest paths, and a lower one may exist. Moves between sites, of the spectators too, are taken to be faster than the step.", "known_errors": ["Against 15 barriers of small molecules on Ru, Rh, Ir and NiAl, derived from measurements (three are those of functionals that match molecular beams, one of them RPBE), the mean absolute error was 0.41 eV (46% of the mean size) in rev-vdW-DF2, 0.50 (55%) in r²SCAN+rVV10, 0.35 (39%) in optB88-vdW and 0.16 (18%) in RPBE. On average rev-vdW-DF2 put the 7 from the gas 0.56 eV (77%) too low, the 5 splittings on the surface 0.29 eV (31%) too low and the 3 recombinations 0.28 eV (22%) too high. In rev-vdW-DF2, 29 differences between them of over 0.2 eV (0.87 on average) were 58% off, and 86% had the right sign. So rev-vdW-DF2 missed our pass mark (0.2 eV and 25%, with differences under 50% off and 85% right in sign). RPBE met it. Trends between faces are barely tested. No measured case had a halogen, a precursor or a large ligand, or was on Mo or a silicide.", "That check is of clean faces. Among spectators only two values were checked, water's binding among O on Ru and CO's barrier to burning among O on Rh (with 0.44 of a layer, against the measured 0.5), and the mean absolute error was 0.18 eV (20% of the mean size) in rev-vdW-DF2, 0.33 (37%) in r²SCAN+rVV10, 0.18 (21%) in optB88-vdW and 0.27 (30%) in RPBE. These are too few for a pass.", "A lower arrangement may exist. A fragment that is no step's reactant has seldom had such a start.", "Of 161 random states and tops on covered faces, a search twice as long from another seed found one lower by over 0.1 eV for 29 (18%), by 1.12 eV at most, and only a higher one for 25. It found one for 1 of the 2 that had none.", "In 14 random cases with no spin in the narrower cells, VASP's r²SCAN+rVV10 gave the saddles' heights over their two ends within 0.008 eV of this program's on average (1.0% of their mean size), and 0.04 eV at worst."], "outcome": "The top is a saddle that was converged on DFT's forces, with a negative curvature along its mode. DFT relaxations from its two sides gave the structures before and after it. Those could stop at 0.05 eV/Å, so either may be a shelf and no true minimum.", "top_above_the_reactants_eV": {"covered": {"rev-vdW-DF2": 0.68, "r²SCAN+rVV10": 0.69, "optB88-vdW": 0.75, "RPBE": 0.77, "range": "0.09 eV, 12% of their mean size (0.07 eV without RPBE)"}, "clean": {"rev-vdW-DF2": 0.65, "r²SCAN+rVV10": 0.62, "optB88-vdW": 0.68, "RPBE": 0.74}}, "top_above_the_free_molecule_eV": {"covered": {"rev-vdW-DF2": -0.01, "r²SCAN+rVV10": -0.08, "optB88-vdW": 0.05, "RPBE": 0.74, "range": "0.82 eV, 373% of their mean size (0.13 eV without RPBE)", "signs": "differ"}, "clean": {"rev-vdW-DF2": -0.54, "r²SCAN+rVV10": -0.67, "optB88-vdW": -0.51, "RPBE": -0.02}}, "top_above_the_products_eV": {"covered": {"rev-vdW-DF2": 2.08, "r²SCAN+rVV10": 2.26, "optB88-vdW": 2.15, "RPBE": 2.15, "range": "0.18 eV, 8% of their mean size (0.18 eV without RPBE)"}, "clean": {"rev-vdW-DF2": 1.95, "r²SCAN+rVV10": 2.09, "optB88-vdW": 1.99, "RPBE": 1.98}}, "reaction_energy_eV": {"covered": {"rev-vdW-DF2": -1.41, "r²SCAN+rVV10": -1.57, "optB88-vdW": -1.4, "RPBE": -1.38, "range": "0.19 eV, 13% of their mean size (0.17 eV without RPBE)", "signs": "agree"}, "clean": {"rev-vdW-DF2": -1.3, "r²SCAN+rVV10": -1.47, "optB88-vdW": -1.31, "RPBE": -1.24}}, "rise_of_the_top_from_the_clean_face_eV": {"rev-vdW-DF2": 0.54, "r²SCAN+rVV10": 0.6, "optB88-vdW": 0.56, "RPBE": 0.76, "range": "0.22 eV, 36% of their mean size (0.06 eV without RPBE)", "signs": "agree"}, "rates": {"about": "By transition-state theory, at kT/h over the highest in free energy of the top and the two sides, with no tunnelling, diffusion or count of equivalent paths. Where two fragments meet, a constant is per site, and is to be multiplied by both coverages. The adsorbate's atoms vibrate harmonically on a rigid slab, with imaginary modes and those under 50 cm⁻¹ raised to that, which understates the entropy of what is loosely bound. They leave out the layer's own vibrations and the entropy of its arrangements.", "°C": [200, 300, 400], "forward": {"rev-vdW-DF2_zero_point_change_to_the_top_eV": -0.19, "rev-vdW-DF2_prefactor_over_the_top_at_300_°C_per_s": "3.1e+12", "log10_rate_constant_per_s": {"rev-vdW-DF2": [7.3, 8.2, 8.9], "r²SCAN+rVV10": [7.1, 8.1, 8.8], "optB88-vdW": [6.5, 7.6, 8.3], "RPBE": [6.3, 7.4, 8.2], "range": [1.0, 0.8, 0.7], "range_without_RPBE": [0.8, 0.6, 0.6]}}, "backward": {"rev-vdW-DF2_zero_point_change_to_the_top_eV": -0.06, "rev-vdW-DF2_prefactor_over_the_top_at_300_°C_per_s": "1.1e+13", "log10_rate_constant_per_s": {"rev-vdW-DF2": [-8.6, -4.8, -2.1], "r²SCAN+rVV10": [-10.5, -6.3, -3.4], "optB88-vdW": [-9.4, -5.4, -2.6], "RPBE": [-9.4, -5.4, -2.6], "range": [1.9, 1.5, 1.3], "range_without_RPBE": [1.9, 1.5, 1.3]}}, "from_the_gas": {"about": "Of an ideal gas that is trapped at every collision, and then either leaves or takes this step, on 15 sites a nm². It assumes a free way to where the path begins, which may be a ready hole in the layer, so the real chance may be orders of magnitude lower.", "collisions_per_site_and_s_at_10_Pa": [20000.0, 18000.0, 16000.0], "log10_chance_per_collision_if_the_way_in_is_free": {"rev-vdW-DF2": [-2.1, -2.3, -2.3], "r²SCAN+rVV10": [-1.4, -1.7, -1.8], "optB88-vdW": [-2.8, -2.8, -2.8], "RPBE": [-10.1, -8.9, -7.9], "range": [8.7, 7.2, 6.1], "range_without_RPBE": [1.4, 1.1, 1.0]}}}, "in_rev-vdW-DF2": {"apart": {"NH3*": "N to 1 Mo", "H*": "H to 3 Mo", "NH2*": "N to 2 Mo"}, "along_the_path": {"before": {"eV_against_the_top_on_the_structures_mesh": -0.57, "parting_N1–H3_Å": 1.03, "bonded": "N to 1 Mo"}, "top": {"eV_against_the_top_on_the_structures_mesh": 0.0, "parting_N1–H3_Å": 1.32, "bonded": "N to 2 Mo; H to 1 Mo"}, "after": {"eV_against_the_top_on_the_structures_mesh": -1.85, "parting_N1–H3_Å": 3.03, "bonded": "N to 2 Mo; H to 3 Mo"}}, "at_the_top": {"bonds_to_the_slab_Å": {"N1–Mo(s)": [2.31, 2.35], "H3–Mo(s)": [1.94]}, "own_bonds_Å": {"N1–H2": 1.03, "N1–H3": 1.32, "N1–H4": 1.03}, "bader_charge_e": -0.32, "bader_charges_e": {"N1": -1.13, "H2": 0.33, "H3": 0.11, "H4": 0.37}, "work_function_eV": {"the_layer_alone": 3.46, "with_it": 3.34}, "wavenumbers_cm-1": "1279i 185 200 375 454 542 765 1139 1364 1518 3175 3275", "to_the_nearest_spectators_Å": ["H2–H(l) 2.14", "H3–H(l) 2.35", "N1–H(l) 2.72"], "structure_Å": "N1 0.00 0.00 1.18; H2 0.23 -0.02 2.19; H3 0.58 0.91 0.42; H4 -0.89 0.52 1.05; Mo(s) -0.53 -1.83 -0.20; Mo(s) 1.80 -0.47 -0.19; H(l) 2.35 0.02 2.46; H(l) 1.39 2.90 1.37; H(l) -0.83 -2.40 2.16"}}, "notes": ["Some of the clean face's values are from a cell of another width."], "doubts": ["The barrier to getting through the layer from the gas has no estimate here, and may be what limits this step."], "run_times": ["a search for a fragment's layers with the learned potential PET-MAD (189 atoms): 6,942 s on 16 vCPUs (AMD EPYC).", "anneals by molecular dynamics, and relaxations with a learned potential, and not DFT (139 atoms): 116 s on one shared H100.", "relaxations with a learned potential, and not DFT (139 atoms): 2 s on one shared H100.", "rev-vdW-DF2 relaxation of a slab in our DFT code, 4 runs (139 atoms): 289 to 945 s each on 16 vCPUs (AMD EPYC).", "rev-vdW-DF2 single point on a slab in our DFT code, with a search for lower electronic states, 4 runs (139 to 143 atoms): 64 to 718 s each on 16 vCPUs (AMD EPYC).", "a search for a fragment's poses with the learned potential PET-MAD (103 atoms): 135 s on 16 vCPUs (Intel Xeon).", "a search for a step's saddles with the learned potential PET-MAD, 2 runs (103 to 143 atoms): 880 to 1,356 s each on 16 vCPUs (AMD EPYC, Intel Xeon).", "a search for a fragment's poses among spectators with the learned potential PET-MAD (143 atoms): 397 s on 16 vCPUs (Intel Xeon).", "rev-vdW-DF2 search for a saddle and its ends in our DFT code, with the learned potential PET-MAD choosing the steps (143 atoms): 2,134 s on 16 vCPUs (AMD EPYC).", "r²SCAN+rVV10 single point on a slab in our DFT code, with a search for lower electronic states, 2 runs (139 to 143 atoms): 332 to 346 s each on 16 vCPUs (AMD EPYC).", "optB88-vdW single point on a slab in our DFT code, with a search for lower electronic states, 2 runs (139 to 143 atoms): 75 to 95 s each on 16 vCPUs (AMD EPYC, Intel Xeon).", "RPBE single point on a slab in our DFT code, with a search for lower electronic states, 2 runs (139 to 143 atoms): 65 to 71 s each on 16 vCPUs (AMD EPYC).", "rev-vdW-DF2 force constants of an adsorbate by finite differences in our DFT code (143 atoms): 803 s on 16 vCPUs (AMD EPYC)."]}